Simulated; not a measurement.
{"formula": "Bi3FeMo2O12", "space_group": "C2/c", "property": "the electronic and static permittivities, Born charges and optical vibrations at Γ", "method": {"name": "the dielectric response, starting from the crystal as relaxed in r²SCAN+rVV10", "program": "our DFT code", "run_in": "r²SCAN+rVV10, with HSE06's ε∞", "as_run": ["Our DFT code calculated the vibrations at Γ and the Born charges in r²SCAN+rVV10, from the forces and the Berry phases with atoms moved, for the relaxed crystal, in its magnetic order and averaged over that order's domains. Perturbation theory here doesn't take that functional with spin, so the electronic permittivity is HSE06's, on the same structure. In our tests HSE06's electronic permittivity was 5% below the measured one in MnO, and 7 to 25% below PBEsol+U's in four oxides."], "by_quantity": ["birefringence: HSE06, on the structure from r²SCAN+rVV10, of the electrons alone, at long wavelengths; in size", "electronic permittivity: HSE06, on the structure from r²SCAN+rVV10", "refractive index: HSE06, on the structure from r²SCAN+rVV10, of the electrons alone, at long wavelengths"], "in_general": "Perturbation theory gives the electronic permittivity and, except in most magnets, the Born charges. Where it can't take the ground state's functional, another stands in. Harmonic vibrations give the ions' part. Against measurements, r²SCAN's electronic permittivity was typically 5% off (HSE06's 2%), at worst 31% high or 66% low, and the top frequency 3%. Across 120 crystals, r²SCAN's static permittivity was typically 4% off below 20, and 21% above. Our DFT code gives the electrons' response and force constants. A repeat uses VASP. Our own scripts take slopes where runs give only forces or Berry phases, impose symmetry and sum rules, find the modes, and apply Gonze and Lee's formulas."}, "notes": ["Our DFT code calculated the vibrations at Γ and the Born charges in r²SCAN+rVV10, from the forces and the Berry phases with atoms moved, for the relaxed crystal, in its magnetic order and averaged over that order's domains. Perturbation theory here doesn't take that functional with spin, so the electronic permittivity is HSE06's, on the same structure. In our tests HSE06's electronic permittivity was 5% below the measured one in MnO, and 7 to 25% below PBEsol+U's in four oxides."], "values": {"electronic_permittivity": "5.21 (in HSE06, on the structure from r²SCAN+rVV10)", "static_permittivity": 24.8, "refractive_index": "2.282 (in HSE06, on the structure from r²SCAN+rVV10)", "birefringence": "0.097 (in HSE06, on the structure from r²SCAN+rVV10)", "lowest_optical_vibration_at_Γ_in_cm⁻¹": "53 (in r²SCAN+rVV10)", "highest_vibration_at_Γ_without_the_longitudinal_shift_in_cm⁻¹": "896 (in r²SCAN+rVV10)", "highest_vibration_at_Γ_with_the_longitudinal_shift_in_cm⁻¹": 906}, "structure": {"cell": {"a": 16.856, "b": 11.567, "c": 5.256, "beta": 107.52}, "sites": [["Bi", "4e", 0, 0.15, 0.25], ["Bi", "8f", 0.1516, 0.3864, 0.4072], ["Fe", "4e", 0, 0.6213, 0.25], ["Mo", "8f", 0.168, 0.1264, 0.9212], ["O", "8f", 0.05, 0.2934, 0.5297], ["O", "8f", 0.0878, 0.4573, 0.0035], ["O", "8f", 0.0907, 0.0446, 0.6909], ["O", "8f", 0.1152, 0.2083, 0.1165], ["O", "8f", 0.2178, 0.2117, 0.7389], ["O", "8f", 0.2459, 0.0401, 0.1432]], "relaxed_in": "r²SCAN+rVV10", "starting_structure": "a calculated one from the Materials Project"}, "notes_on_the_results": {"notes": ["Electronic permittivity ε∞, with the ions held: 4.93 along b, and from 5.31 to 5.37 in the plane of a and c, with a mean of 5.21. Well below the gap and above the vibrations, the mean gives a refractive index of 2.282, and the birefringence is 0.097.", "Born charges in e, as means over directions, with their range over an element's sites: Bi +5.02 to +5.21, Fe +3.43, Mo +5.40, O −2.73 to −2.11.", "Static permittivity, with the ions free and the cell held: 24.8 along b, and from 23.6 to 26.1 in the plane of a and c, with a mean of 24.8. Of the 19.6 that the ions add to the mean, 3.00 comes from the vibration at 81 cm⁻¹ (kinetic energy 38% Bi, 32% O and 28% Mo), 2.92 from that at 85 cm⁻¹ (41% Mo, 37% O and 18% Bi) and 2.68 from that at 116 cm⁻¹ (47% O, 30% Bi and 22% Mo). The lowest vibration that adds 0.1 or more is at 67 cm⁻¹ (64% Bi, 21% Mo and 13% O), and adds 0.13. The polar vibrations' mean frequency, weighted by what each adds and taken over inverse squares, is 113 cm⁻¹.", "Optical vibrations at Γ, without the longitudinal shift, run from 53 to 896 cm⁻¹, and number 105. The lowest one's kinetic energy is 89% Bi, and the highest one's 98% O. With the field that a long polar wave brings, the highest frequency in any direction is 906 cm⁻¹, and that vibration's kinetic energy is 90% O.", "For comparison, the crystal was relaxed again and calculated wholly in PBEsol, with a U of 3.5 eV on Fe and 4.38 eV on Mo, without dispersion forces. Its volume there is 0.2% larger. That gives a mean electronic permittivity of 6.23 and a static one of 26.7, with the lowest vibration at 50 cm⁻¹."]}, "run_times": {"this_calculation": ["Our DFT code, r²SCAN+rVV10 finite-difference Γ-point phonons with their ground state (72 atoms, 3×3×3 k-mesh, spin-polarised): 10 h on 16 vCPUs (AMD EPYC).", "Our DFT code, r²SCAN+rVV10 single point with Berry-phase polarisation, 109 runs (72 atoms, 3×3×3 k-mesh, spin-polarised): 9.4 to 47 min each on 16 vCPUs, summing to 35 h.", "Our DFT code, HSE06 single point (72 atoms, 8 k-points, spin-polarised): 3.7 min on 16 vCPUs (AMD EPYC).", "Our DFT code, HSE06 DFPT permittivity and Born charges with their ground state (72 atoms, 8 k-points, spin-polarised): 11 h on 32 vCPUs (Intel Xeon).", "Our DFT code, PBEsol+U single point, 2 runs (72 atoms, spin-polarised): 30 s (18 k-points) and 1.8 min (48 k-points) on 16 vCPUs (AMD EPYC).", "Our DFT code, PBEsol+U relaxation (72 atoms, 18 k-points, spin-polarised, 7 steps): 83 s on 16 vCPUs (AMD EPYC).", "Our DFT code, PBEsol+U single point with band energies, 3 runs (72 atoms, 48 k-points, spin-polarised): from 88 s (bands at 23 k-points) to 2.5 min (bands at 45 k-points) on 16 vCPUs, summing to 5.8 min.", "Our DFT code, PBEsol+U DFPT Γ-point phonons, permittivity and Born charges with their ground state (72 atoms, 3×3×3 k-mesh, 4×4×4 k-mesh for the field's response in a reduced basis, spin-polarised): 9.9 h on 32 vCPUs (AMD EPYC).", "Together these used 1409 vCPU-hours."]}}